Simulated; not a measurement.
{"formula": "Cs2CuMnS4", "space_group": "Fddd", "property": "refractive index and optical absorption", "method": {"name": "r²SCAN+rVV10 by independent particles, moved to HSE06's gap, without excitons, local fields, phonons or spin–orbit coupling", "program": "dft", "known_error": "We have no test on magnets, and in our tests on 54 other crystals with direct gaps over 1.2 eV, it missed the refractive index measured below the gap by 3% on average."}, "notes": ["In a magnet one shift for all transitions is crude, and those within an ion's own shell, which colour many such crystals, are missing.", "HSE06 can hold up moments and open a false gap in a compound that is really a metal, as many with one d electron or a mixed valence are.", "The onsets share the error of HSE06's gap. In our tests on 44 magnetic insulators of 3d metals, HSE06 missed the measured gap, mostly an edge of absorption, by 0.7 eV on average, and was usually too wide.", "Coordinates of k are in the reciprocal axes of the conventional cell.", "The remaining notes are on the crystal's structure and ground state.", "Without a U, the gap in r²SCAN+rVV10 of a compound with moments on an open d shell can be several times too narrow.", "r²SCAN+rVV10 can choose the wrong magnetic order, or give one to a crystal that really has none."], "caution": "Some of these results are doubtful; see the notes after them.", "values": {"refractive_index_at_long_wavelengths": 2.71, "electronic_permittivity": 7.34, "refractive_index_at_589_nm": 2.17, "refractive_index_at_589_nm_by_polarisation": {"along a": 1.83, "along b": 2.26, "along c": 2.38}, "birefringence_at_long_wavelengths": 0.865, "birefringence_at_589_nm": 0.546, "abbe_number": null, "onset_of_direct_absorption_at_1_per_μm_eV": 1.01, "onset_above_band_gap_eV": 0.19, "onset_of_direct_absorption_at_10_per_μm_eV": 1.09, "direct_absorption_at_589_nm_per_μm": 10, "efficiency_of_an_ideal_solar_cell_0.5_μm_thick_by_direct_absorption_percent": 23.4}, "structure": {"origin_choice": 2, "cell": {"a": 5.533, "b": 13.529, "c": 23.911}, "sites": [["Cs", "16g", 0.125, 0.125, 0.3016], ["Cu", "8a", 0.125, 0.125, 0.125], ["Mn", "8b", 0.125, 0.125, 0.625], ["S", "32h", 0.1055, 0.2854, 0.8245]], "relaxed_in": "r²SCAN+rVV10", "starting_structure": "a calculated one from the Alexandria database"}, "ground_state": {"method": "r²SCAN+rVV10", "program": "dft", "energy_above_hull_meV_per_atom": 25, "magnetic_order": "ferromagnetic", "kind_of_order_is_decided_in_this_method": false}, "notes_on_the_results": {"notes": ["Every transition is moved up by 0.40 eV, which makes the least direct gap 1.01 eV, as in HSE06. The band gap in HSE06 is 0.83 eV, and without phonons nothing is absorbed between the two.", "The transition across r²SCAN+rVV10's least direct gap, at a point near k = (0.5, 0.04, 0.25), is weak: its Kane energy 2|p|²/m is 0.07 eV, as a mean over polarisations (0.06 along a, 0.00 along b and 0.15 along c). The first transition at that point whose mean Kane energy is 1 eV or more lies 2.82 eV higher. But absorption is strong just above that gap, so the transition across the least direct gap doesn't describe the edge.", "Some polarisation reaches 1 per μm at 1.01 eV, and at 1.14 eV all of them do, a spread of 0.13 eV. By axis, it is first reached at 1.01 eV along a, 1.14 eV along b and 1.01 eV along c.", "Up to 8 eV, the mean ε₂, smoothed by 0.1 eV, has 6 peaks, of which the lowest in energy and the most prominent are 6.6 at 1.5 eV, 3.8 at 3.8 eV, 4.8 at 5.4 eV and 4.0 at 6.5 eV.", "Light of 589 nm lies above the direct gap, so the index there is the real part of a complex one, which we haven't tested and which can change fast with the wavelength. The mean index rises by 0.2854 from 656 to 486 nm, for an Abbe number of 4.1, which doesn't count, since the crystal absorbs at or near those wavelengths.", "Sunlight (AM1.5G) offers 53.0 mA/cm² above the band gap of 0.83 eV, of which a film 500 nm thick on a mirror, with no reflection at its front, absorbs 47.2 by direct transitions. With only the radiative loss of a perfect absorber with that gap, a film's efficiency would be 23.4%.", "The remaining notes are on the crystal's structure and ground state.", "The magnetic order is undecided, since the lowest states are too close to rank with confidence."]}, "run_times": {"this_property": ["HSE06 single point with band energies (16 atoms, 24 k-points, bands at 4 k-points, spin-polarised): 83 s on 16 vCPUs (Intel Xeon).", "HSE06 single point with band energies (16 atoms, 24 k-points, bands at 4 k-points, spin-polarised): 39 s on 32 vCPUs (Intel Xeon).", "PBEsol+U single point, 2 runs (16 atoms, 9 k-points, spin-polarised): 14 to 16 s each on 4 vCPUs (Intel Xeon).", "PBEsol+U search for the lowest filling of the orbitals (16 atoms, 9 k-points, spin-polarised, light settings): 15 s on 4 vCPUs (Intel Xeon).", "r²SCAN+rVV10 single point with independent-particle optics (16 atoms, 80 k-points, 40-point k-mesh for the optics, 168 bands, k·p interpolation between the k-points, spin-polarised): 55 s on 16 vCPUs (Intel Xeon).", "r²SCAN+rVV10 single point with independent-particle optics (16 atoms, 80 k-points, 1 k-point for the optics, 35 empty bands, spin-polarised): 70 s on 16 vCPUs (Intel Xeon).", "Together these used 79 vCPU-minutes."]}}